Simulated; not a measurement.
{"formula": "K2CeCl6", "space_group": "C2/m", "property": "phonon spectrum", "method": {"name": "harmonic phonons by finite displacements in r²SCAN+rVV10", "program": "Our DFT code for the forces and phonopy 4.13 for the interpolation, with our own scripts for the force constants and sums", "known_error": "In our tests of r²SCAN, 11 of 136 crystals with a measured structure had an imaginary mode, and in 7 crystals whose lowest mode was at 20i to 73i cm⁻¹, VASP's lay within 9 cm⁻¹ of it."}, "notes": ["The force constants are from frozen waves at 6 distinct wavevectors, on a superlattice that is at least 14 Å across.", "The LO–TO splitting is from Born charges and ε∞ found by perturbation theory in our DFT code with r²SCAN.", "The optical frequencies at Γ are without the shift of the longitudinal modes.", "The zone's boundary is listed only where a wave doubles the cell.", "The dispersion's lines are in the reciprocal axes of the conventional cell, and run from Γ up to the wave that doubles the primitive cell. A point with * is interpolated, which is least sure for the lowest branches, and can make a real mode imaginary. At ζ = 0 the longitudinal modes have their shift for that direction.", "A negative frequency is an imaginary one.", "Wavevectors q are in the reciprocal axes of the conventional cell.", "The remaining notes are on the crystal's structure and ground state.", "The gap of a halide in r²SCAN+rVV10 is typically 25 to 35% too narrow, by our tests."], "caution": "Some of these results are doubtful; see the notes after them.", "values": {"has_imaginary_modes": true, "most_imaginary_frequency_cm-1": -43, "most_imaginary_at": "q = (1, 0, 0)", "highest_frequency_cm-1": 316, "optical_frequencies_at_gamma_cm-1": [-19, 43, 43, 70, 79, 81, 81, 84, 94, 98, 100, 110, 116, 118, 121, 137, 141, 145, 238, 242, 275, 279, 285, 295], "highest_longitudinal_frequency_at_gamma_cm-1": 316, "frequencies_at_zone_boundary_cm-1": {"q = (1, 0, 0)": [-43, 22, 38, 44, 55, 55, 58, 70, 76, 83, 88, 97, 98, 102, 114, 119, 120, 137, 137, 139, 148, 235, 265, 279, 289, 291, 293], "q = (1, 0, 1/2)": [-18, 29, 30, 37, 46, 58, 58, 66, 76, 81, 81, 88, 96, 110, 112, 114, 118, 135, 141, 146, 151, 245, 252, 267, 277, 292, 312], "q = (0, 0, 1/2)": [-16, 22, 33, 33, 45, 47, 48, 69, 76, 77, 89, 89, 98, 106, 113, 116, 122, 130, 138, 150, 155, 242, 250, 272, 273, 293, 315], "q = (1/2, 1/2, 0)": [-12, 20, 27, 47, 49, 62, 71, 74, 78, 89, 91, 93, 101, 107, 113, 118, 120, 127, 132, 138, 142, 246, 253, 272, 274, 289, 311], "q = (1/2, 1/2, 1/2)": [24, 29, 34, 49, 50, 57, 59, 69, 73, 79, 96, 97, 102, 104, 112, 120, 121, 125, 132, 144, 145, 241, 267, 281, 283, 289, 290]}, "dispersion_cm-1": {"(ζ, 0, 0)": {"ζ = 0": [-19, 0, 0, 0, 43, 43, 70, 79, 81, 84, 91, 94, 100, 101, 110, 118, 121, 133, 137, 142, 145, 238, 242, 275, 283, 295, 312], "ζ = 1/2*": [-31, 12, 28, 34, 40, 56, 60, 69, 70, 90, 91, 97, 99, 105, 112, 116, 123, 132, 138, 142, 145, 236, 252, 277, 285, 293, 303], "ζ = 1": [-43, 22, 38, 44, 55, 55, 58, 70, 76, 83, 88, 97, 98, 102, 114, 119, 120, 137, 137, 139, 148, 235, 265, 279, 289, 291, 293]}, "(0, ζ, 0)": {"ζ = 0": [-19, 0, 0, 0, 43, 57, 70, 79, 81, 81, 86, 97, 99, 101, 116, 118, 121, 126, 137, 141, 145, 238, 242, 279, 285, 295, 306], "ζ = 1/2*": [17, 18, 36, 46, 51, 55, 61, 66, 88, 93, 96, 97, 99, 112, 112, 112, 120, 122, 135, 138, 142, 245, 252, 274, 284, 289, 303], "ζ = 1": [-43, 22, 38, 44, 55, 55, 58, 70, 76, 83, 88, 97, 98, 102, 114, 119, 120, 137, 137, 139, 148, 235, 265, 279, 289, 291, 293]}, "(0, 0, ζ)": {"ζ = 0": [-19, 0, 0, 0, 43, 43, 70, 79, 81, 84, 84, 94, 101, 103, 110, 117, 120, 121, 137, 145, 160, 238, 242, 275, 279, 295, 316], "ζ = 1/4*": [-8, 11, 17, 30, 38, 61, 63, 64, 75, 78, 88, 91, 95, 109, 111, 119, 120, 125, 141, 144, 159, 240, 246, 273, 276, 294, 316], "ζ = 1/2": [-16, 22, 33, 33, 45, 47, 48, 69, 76, 77, 89, 89, 98, 106, 113, 116, 122, 130, 138, 150, 155, 242, 250, 272, 273, 293, 315]}}, "density_of_states": {"bin_width_cm-1": 20, "percent_of_modes": [3, 8, 11, 11, 13, 13, 11, 7, 0, 0, 0, 1, 7, 4, 8, 3], "percent_imaginary": 1.5}, "mean_frequency_cm-1": null, "zero_point_energy_meV_per_atom": null, "vibrational_entropy_J_per_K_mol_atoms": null, "isochoric_heat_capacity_J_per_K_mol_atoms": null}, "structure": {"cell": {"a": 12.414, "b": 7.13, "c": 7.379, "beta": 125.54}, "sites": [["K", "4i", 0.2401, 0, 0.7279], ["Ce", "2a", 0, 0, 0], ["Cl", "4i", 0.2512, 0, 0.1614], ["Cl", "8j", 0.0466, 0.2541, 0.2933]], "relaxed_in": "r²SCAN+rVV10", "starting_structure": "a calculated one, made by putting other elements into a structure from the Materials Project or the Crystallography Open Database and relaxing it with the learned potential PET-OMat"}, "ground_state": {"method": "r²SCAN+rVV10", "program": "our DFT code", "energy_above_hull_meV_per_atom": 13, "magnetic_order": "none"}, "notes_on_the_results": {"notes": ["There are imaginary modes at 5 of the 6 wavevectors that were calculated. The lowest calculated mode is 43i cm⁻¹ at the zone-boundary point q = (1, 0, 0). It has 64% of its kinetic energy on Cl and 36% on K. So the crystal would distort at 0 K, unless zero-point motion prevents it. Heat can make such a structure stable, which harmonic phonons can't show.", "The sums over the modes don't count as values, since they need every mode to be real. With every imaginary mode, which is 1.5% of all, taken as a real one of the same size, the sums over the zone give a mean frequency of 128 cm⁻¹, a zero-point energy of 23.7 meV per atom, and at 298 K an entropy of 44.1 and a heat capacity of 23.9 J/(K·mol of atoms). The lowest gap in the spectrum runs from 163 to 235 cm⁻¹.", "The remaining notes are on the crystal's structure and ground state.", "The crystal lies 13 meV per atom above another structure of this formula, one from Alexandria in space group P2_1/c."]}, "run_times": {"this_property": ["Our DFT code, r²SCAN+rVV10 single point (9 atoms, 128 k-points): 17 s on 4 vCPUs (Intel Xeon).", "Our DFT code, r²SCAN+rVV10 single point, 75 runs: from 8 s (9 atoms, 128 k-points) to 66 s (18 atoms, 64 k-points) on 16 vCPUs, summing to 34 min.", "Our DFT code, r²SCAN DFPT permittivity and Born charges with their ground state (9 atoms, 72 k-points, 192-point k-mesh for the field's response in a reduced basis, 600-point k-mesh for the sum of the electric susceptibility): 4.1 min on 16 vCPUs (Intel Xeon).", "phonopy, phonon spectrum and thermal properties from given force constants (9 atoms): 3 s on 4 vCPUs (AMD EPYC).", "phonopy, phonon density of states from given force constants (9 atoms): 2 s on 4 vCPUs (AMD EPYC).", "phonopy, phonon dispersion from given force constants (9 atoms): 1 s on 4 vCPUs (AMD EPYC).", "Together these used 10 vCPU-hours."]}}